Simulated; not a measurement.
{"fragment": "H", "formula": "H", "covered_by": "N*, 12 in the cell, or 9.7 a nm²", "face": "tetragonal MoSi₂(112)", "about": "Part of a network of reactions for the thermal atomic layer deposition of MoSi2 on itself. The slab was cut from the crystal at rev-vdW-DF2's lattice (a = 3.215, c = 7.867 Å), and is 8.3 Å thick, with its lowest 57% of atoms held and Si outermost. In rev-vdW-DF2 it had the lowest surface energy of 19 endings of 9 low-index faces that aren't polar, each in its smallest cell, at chemical potentials midway between those of the film's equilibria with its two neighbouring solids. In rev-vdW-DF2's tests of this slab with Cl, CO and an adatom, a finer k-mesh than the energies' moved an energy of adsorption by up to 0.02 eV (1.8%), a wider cell (where the site was the same) by 0.03 eV (2.3%), and more held layers by 0.09 eV (7.4%), where the percentages are of those energies' mean size. Its outer atoms shift off their symmetric places, in patterns that lie within 0.02 eV a cell of one another. The film is taken to be this form of the crystal, though it may grow in another, or be amorphous.", "method": "Plane-wave PAW DFT in our DFT code. rev-vdW-DF2 made the structures and vibrations, from starts that learned potentials proposed, and r²SCAN+rVV10, optB88-vdW and RPBE are single points on those structures. optB88-vdW is close kin to rev-vdW-DF2, so their agreement shows little. RPBE has no dispersion, so it binds large fragments too weakly, to the slab and to each other. A star marks what is adsorbed. Energies are electronic, with no zero-point energy unless they say so. PET-MAD ran with D3 dispersion. The slab is Mo24Si60, with its lowest 48 atoms held, in a cell of 1.24 nm² by 25 Å, with a dipole correction. Its k-mesh is 2×2 shifted for structures and 3×3 for energies, which are extrapolated from a Gaussian smearing of 0.2 eV. Each energy had a search for lower electronic states. rev-vdW-DF2's also tested for a magnet, and the other methods have spin only where it found one. In a bond or a structure the slab's atoms are marked (s) and the layer's (l), and z is from the slab's highest atom under the layer alone. Atoms count as bonded within 1.22 times the sum of their covalent radii plus 0.1 Å, and hollows of different stacking aren't told apart. Wavenumbers are with the slab held still, so by the reduced mass the stretch of a bond to one of its atoms is too low, by up to about half where that atom is much the lighter. The layer is held still too, so the stretch of a heavy atom's bond to one of its light atoms can be several times too low. The layer's copies are spectators, and whatever the equation names is added to them. Every structure has that same count, which stay whole on the slab but are arranged anew, and its energy is taken against the layer alone, as its own search arranged it, which needn't be the lowest way. What is added can squeeze the spectators into the rest of a small cell, which can cost more than on a wide face at this coverage. Only a metal atom that is added, bare or in a complex, may bond to spectators, and not if one of its ligands is their like. Any other bond to one counts as another species, and so as another step. Whether such a layer would form, or last at a process's temperature, isn't tested here.", "the_layer_alone_in_rev-vdW-DF2": {"copies_by_their_bonds": {"N to 1 Mo and 2 Si": 8, "N to 3 Si": 2, "N to 1 Mo and 3 Si": 1, "N to 2 Mo and 2 Si": 1}, "it_rebuilds_the_face": "It moves atoms of the slab by up to about 1.6 Å."}, "known_errors": ["Against 9 binding energies of H, O and small molecules on Ru, Rh and Ir, derived from measurements, the mean absolute error was 0.33 eV (29% of the mean size) in rev-vdW-DF2, 0.49 (43%) in r²SCAN+rVV10, 0.33 (29%) in optB88-vdW and 0.29 (25%) in RPBE. In rev-vdW-DF2, all of them were too strong. RPBE's error is mostly that of NH₃ and two alkanes, which it binds too weakly or not at all. In rev-vdW-DF2, 7 differences between them of over 0.2 eV (0.61 on average) were 25% off, and 100% had the right sign. So rev-vdW-DF2 missed our pass mark (0.2 eV and 25%, with differences under 50% off and 85% right in sign). Trends between faces are barely tested. No measured case had a halogen, a precursor or a large ligand, or was on Mo or a compound.", "That check is of clean faces. Among spectators only two values were checked, water's binding among O on Ru and CO's barrier to burning among O on Rh (with 0.44 of a layer, against the measured 0.5), and the mean absolute error was 0.18 eV (20% of the mean size) in rev-vdW-DF2, 0.33 (37%) in r²SCAN+rVV10, 0.18 (21%) in optB88-vdW and 0.27 (30%) in RPBE. These are too few for a pass.", "A lower arrangement may exist. A fragment that is no step's reactant has seldom had such a start.", "Of 161 random states and tops on covered faces, a search twice as long from another seed found one lower by over 0.1 eV for 29 (18%), by 1.12 eV at most, and only a higher one for 25. It found one for 1 of the 2 that had none.", "In 14 random cases with no spin in the narrower cells, VASP's r²SCAN+rVV10 gave the saddles' heights over their two ends within 0.008 eV of this program's on average (1.0% of their mean size), and 0.04 eV at worst."], "search": "The learned potential PET-MAD relaxed 68 starts, and then 48 changes to the lowest. Some were set aside, as it bonded to a spectator (7 starts); one of the slab's atoms left its site (1 start); two spectators came within bonding distance (1 start). Another learned potential relaxed the lowest again. DFT relaxed 2 of the proposed structures.", "reaction": "0.5 H2(g) → H*", "its_energy_eV": {"covered": {"rev-vdW-DF2": -0.68, "r²SCAN+rVV10": -0.66, "optB88-vdW": -0.71, "RPBE": -0.53, "range": "0.18 eV, 28% of their mean size (0.05 eV without RPBE)", "signs": "agree"}, "clean": {"rev-vdW-DF2": -0.52, "r²SCAN+rVV10": -0.62, "optB88-vdW": -0.54, "RPBE": -0.47}}, "rise_from_the_clean_face_eV": {"rev-vdW-DF2": -0.16, "r²SCAN+rVV10": -0.03, "optB88-vdW": -0.17, "RPBE": -0.05, "range": "0.14 eV, 137% of their mean size (0.14 eV without RPBE)", "signs": "too near zero to tell"}, "in_rev-vdW-DF2": {"bonded": "H to 1 Si", "bonded_on_the_clean_face": "H to 1 Si", "bonds_to_the_slab_Å": {"H1–Si(s)": [1.49]}, "bader_charge_e": -0.63, "work_function_eV": {"the_layer_alone": 5.15, "with_it": 5.15}, "wavenumbers_cm-1": "669 739 2121", "to_the_nearest_spectators_Å": ["H1–N(l) 2.63", "H1–N(l) 2.66", "H1–N(l) 3.73"], "structure_Å": "H1 0.00 0.00 1.14; Si(s) 0.09 0.06 -0.35; N(l) -0.10 1.83 -0.75; N(l) 1.77 -0.43 -0.80; N(l) 2.79 2.26 0.15"}, "notes_on_the_results": {"doubts": ["H*, with the layer, moves an atom of the slab by about 1.69 Å, so it doesn't simply lie on the face as that was cut."]}, "run_times": ["a search for a fragment's layers with the learned potential PET-MAD (102 atoms): 1,936 s on 16 vCPUs (AMD EPYC).", "anneals by molecular dynamics, and relaxations with a learned potential, and not DFT (96 atoms): 38 s on one shared H100.", "relaxations with a learned potential, and not DFT, 2 runs (96 to 97 atoms): 1 to 2 s each on one shared H100.", "rev-vdW-DF2 relaxation of a slab in our DFT code, 7 runs (96 to 97 atoms): 53 to 184 s each on 16 vCPUs (AMD EPYC, Intel Xeon).", "rev-vdW-DF2 single point on a slab in our DFT code, with a search for lower electronic states, 6 runs (96 to 97 atoms): 29 to 475 s each on 16 vCPUs (AMD EPYC, Intel Xeon).", "a search for a fragment's poses with the learned potential PET-MAD (85 atoms): 53 s on 16 vCPUs (AMD EPYC).", "a search for a fragment's poses among spectators with the learned potential PET-MAD (97 atoms): 582 s on 16 vCPUs (Intel Xeon).", "r²SCAN+rVV10 single point on a slab in our DFT code, with a search for lower electronic states, 3 runs (96 to 97 atoms): 144 to 255 s each on 16 vCPUs (Intel Xeon).", "optB88-vdW single point on a slab in our DFT code, with a search for lower electronic states, 3 runs (96 to 97 atoms): 50 to 136 s each on 16 vCPUs (AMD EPYC, Intel Xeon).", "RPBE single point on a slab in our DFT code, with a search for lower electronic states, 3 runs (96 to 97 atoms): 41 to 49 s each on 16 vCPUs (AMD EPYC, Intel Xeon).", "rev-vdW-DF2 force constants of an adsorbate by finite differences in our DFT code (97 atoms): 79 s on 16 vCPUs (AMD EPYC)."]}